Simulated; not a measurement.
{"formula": "RbK2PtO2", "space_group": "Pnnm", "property": "band gap", "method": {"name": "HSE06, without phonons or spin–orbit coupling", "program": "dft", "known_error": "In our one test on a magnet of a 4d or 5d metal HSE06's gap was about 2 eV wider than the measured one, and in 44 magnetic insulators of 3d metals it missed by 0.7 eV on average."}, "notes": ["The least direct gap is taken within one spin.", "HSE06's band edges were sought on its k-mesh, at points where the ground state's bands lie at or near their edges, and where its own levels pointed to a narrower gap. So a place that symmetry doesn't fix is usually taken from those bands, and is only rough.", "Spin–orbit coupling, which is left out, may change this gap.", "Coordinates of k are in the reciprocal axes of the conventional cell.", "The remaining notes are on the crystal's structure and ground state.", "The magnetic orders were compared without spin–orbit coupling, which is strong on Pt, and can change which is lowest.", "r²SCAN can choose the wrong magnetic order, or give one to a crystal that really has none."], "caution": "Some of these results are doubtful; see the notes after them.", "values": {"band_gap_eV": 1.64, "gap_type": "indirect, but nearly direct", "valence_top_at": "near k = (0.33, 0, 0)", "conduction_bottom_at": "Γ", "least_direct_gap_eV": 1.67, "least_direct_gap_at": "Γ", "band_gap_with_spin_orbit_eV": null, "sizes_of_the_largest_moments_within_atomic_spheres_μB": {"Pt": 0.43, "O": 0.2}}, "structure": {"cell": {"a": 5.863, "b": 10.538, "c": 4.503}, "sites": [["Rb", "2a", 0, 0, 0], ["K", "4g", 0.4113, 0.2267, 0], ["Pt", "2c", 0, 0.5, 0], ["O", "4g", 0.2428, 0.6249, 0]], "relaxed_in": "r²SCAN", "starting_structure": "a calculated one from the Alexandria database"}, "ground_state": {"method": "r²SCAN", "program": "dft", "energy_above_hull_meV_per_atom": 0, "band_gap_eV": 0.29, "band_gap_with_spin_orbit_eV": 0.3, "magnetic_order": "ferromagnetic", "kind_of_order_is_decided_in_this_method": false}, "notes_on_the_results": {"notes": ["Both edges belong to the minority spin.", "HSE06 can hold up moments and open a false gap in a compound of a 4d or 5d metal that is really a metal, as many ruthenates and molybdates are.", "HSE06 with spin–orbit coupling isn't set up here for magnets. The change that the coupling makes in r²SCAN would leave a gap of 1.65 eV, but what it does to this partly filled shell there needn't hold in HSE06.", "The remaining notes are on the crystal's structure and ground state.", "The magnetic order is undecided, since the lowest states are too close to rank with confidence.", "The gap depends on the order: in r²SCAN and on the same k-points, another state, with opposed spins and no net moment, has a gap that is 0.11 eV wider."]}, "run_times": {"this_property": ["HSE06 single point with band energies, 2 runs (12 atoms, 30 k-points, spin-polarised): 33 s (bands at 5 k-points) and 34 s (bands at 7 k-points) on 16 vCPUs (Intel Xeon)."]}}